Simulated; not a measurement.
{"title": "Selective deposition: a molecule's loss from a full layer of AcOH [acetic acid] on methylated amorphous SiO₂ (a model of SiOCH), with 2.8 Si–CH₃ and 1.4 OH per nm², by HCl [hydrogen chloride]", "notation": "A star marks what is bound to the surface. Where an atom or a bond is called the face's, it may be the layer's.", "scope": "Only a few sorts of loss were searched, and “the by-product” is whatever leaves the layer. No other isomer of what leaves was searched.", "series": [{"series": "Selective deposition: a molecule's loss from a layer of AcOH [acetic acid] on each surface, by HCl [hydrogen chloride]", "what_changes": "the surface"}, {"series": "Selective deposition: a molecule's loss from a layer of each inhibitor on methylated amorphous SiO₂ (a model of SiOCH), with 2.8 Si–CH₃ and 1.4 OH per nm², by HCl [hydrogen chloride]", "what_changes": "the inhibitor"}, {"series": "Selective deposition: a molecule's loss from a layer of AcOH [acetic acid] on methylated amorphous SiO₂ (a model of SiOCH), with 2.8 Si–CH₃ and 1.4 OH per nm², by each co-reactant", "what_changes": "the co-reactant"}], "method": {"slab": "The slab was cut from a glass that the learned potential PET-MAD-S 1.6 quenched from the melt, and that r²SCAN+rVV10 relaxed to zero stress. Its lower part is held, and the cut bonds there are capped with H or OH. That potential chose which silanols to condense, and CH₃ then took the place of four of the six OH that were left. One OH lies in the open, and the other is sheltered, on a Si that also bears a CH₃. r²SCAN+rVV10 relaxed that, and found none of a learned potential's annealed forms lower. It carries a layer of C₂H₃O₂ from AcOH, held by O–Si bonds, in place of some of the face's OH (AcOH + OH* → C₂H₃O₂* + H₂O), with 1 in the cell, or 0.7 per nm². Learned potentials proposed that packing, and it's full by our own criterion. For each sort of loss up to three molecules were tried, from the half that the potential finds better held (or the nearest pairs, for a disulfide), and the easiest is given. A weaker one may go sooner, and the last ones later. For this record DFT relaxed all but the 34 held atoms of the slab's 114 (Si₂₉C₆H₂₂O₅₇), in a periodic cell of 12.05 by 12.04 Å at 91° (1.45 nm²) that is 27.5 Å high.", "dft": "Plane-wave PAW DFT, with a cutoff of 540 eV (around which the plane waves fade out), the Γ point alone, Gaussian smearing of 0.01 eV and a dipole correction. Each gas is one molecule in a box, at the same cutoff. Structures were converged on r²SCAN+rVV10's own forces, to 0.03 eV/Å unless a doubt says otherwise, by our optimiser, in which a learned potential only chooses the next point. Each energy is then a single point with a search for lower electronic states, magnetic ones included. The values in HSE06-D3(BJ), optB88-vdW, rev-vdW-DF2 and ωB97M-V are such single points on r²SCAN+rVV10's structures, and not those methods' own minima or saddles.", "search_for_poses": "The bound state is the lowest unreacted one that the searches for reactions met, so only places near the reacting sites were tried.", "search_for_reactions": "The sorts of reaction were chosen by rule, from the molecule's groups and the face's sites. Each was searched with the potential PET-MAD (PET-MAD-S 1.6, learned from r²SCAN without spin), with D3(BJ) added, from many docked starts at a few sites of each kind, by climbing from half-made bonds and by driving them. DFT followed the likeliest paths of the likeliest sorts, going by their tops and by how firmly their products are held. A product is its own path's, and a lower one may lie at another site. A saddle has a negative curvature in DFT, and was followed down on both sides. No barrier was searched for between the gas, the bound state and a path's own start. A lower path, or another reaction altogether, may exist.", "warnings": "The optimiser's points go through the program's interface for dynamics, which can warn of a trajectory's energy whenever the search jumps to an unrelated structure. A real change of electronic state at a given structure shows against its single point, and is then listed as a doubt.", "states": "All of these are r²SCAN+rVV10's, unless a key names another method. An atom's number is its place in the cell, and a bonded neighbour is any atom within about 1.3 times the sum of the covalent radii, which at a saddle can be a mere contact. Energies count from the surface before the step, with any arriving gas far away. An imaginary wavenumber is from DFT's curvature along a direction that the optimiser's model gave, so its size is a lower limit. A slab's gap and edges are those of the whole thin slab at its k-points, surface states and underside included, so they aren't the material's own. Where a molecule has no bound empty level, its LUMO is a state of its box. The dipole is the whole cell's, and is positive where its positive end is on top. Lists of vibrations hold the other atoms still, and so can give a smaller imaginary one. Positions are those of the molecule and the atoms that hold it, with the vacuum along +z."}, "known_errors": ["This method's transition states missed our check against measurements: r²SCAN+rVV10 put 18 of 19, mostly of small molecules on silicon and metals, lower against the gas than experiments do, and was off by 0.38 eV on average (76% of their mean size, or 3.7 decades in a rate at 250 °C), and rev-vdW-DF2 by 0.30 eV (59%). A second check judged r²SCAN+rVV10's mean errors by pass marks that we fixed beforehand. Its measurements are mostly of small molecules, and its desorptions mostly of weakly bound ones, near 200 K. The 55 free-energy barriers to desorption from metals were 22% off, mostly too high, which passes, but is no better than guessing one value for all (rev-vdW-DF2 was 30% off, mostly too low, and misses). Without Au and Ag r²SCAN+rVV10's error is 32%, which would miss. The 31 on bare oxides and graphite were 18% off, which passes (rev-vdW-DF2 was 29% off, and misses). The 20 prefactors of desorption were 1.5 decades off, mostly too high, which only just passes, but is no better than guessing one value for all. The 16 free-energy barriers to a first reaction on metals were 26% off, mostly too low, which misses (rev-vdW-DF2 was 26% off, mostly too low, and misses). The 14 free-energy barriers to a layer's decomposition on metals were 51% off, mostly too high, which misses, and is no better than guessing one value for all (rev-vdW-DF2 was 50% off, and misses). The worst was four times too high, in a perfect layer that left its fragments no free site, and 3 more layers gave no value. The 10 chances that a precursor reacts at a collision were 4.2 decades off, too high in 8, which misses, and is no better than guessing one value for all (rev-vdW-DF2 was 4.0 decades off, too high in 8, and misses). About half of those references are our estimates from the dose that saturates a face, whereas the calculation is for its best site. The 12 chances that H₂ or CH₄ reacts at a collision with a metal were 1.6 decades off, too high in 12, which passes (rev-vdW-DF2 was 1.0 decades off, too high in 10, and passes). The 43 full layers' densities were 27% off, which misses. On metals the outcome was right for 42 of 43 molecules that react on heating, and 18 of 27 that leave whole, which misses. Another 5 of its slowest cases hadn't ended. No rate was checked for a precursor of Mo, Ru or Hf, on a native oxide, or for any precursor on a layer.", "Outside the rates, energies are electronic ones, extrapolated to no smearing, with no zero-point, thermal or entropy terms and no spin–orbit coupling. They hold for this slab and coverage, and the slab's size wasn't varied for this case.", "The layer is one small, perfect patch, and its neighbours' rearranging adds noise to every energy. A molecule beside a gap, a step or an earlier loss may go much sooner. One that has made further bonds to the face or to its neighbours, which this layer leaves out, may go much later.", "These are calculated steps on ideal slabs, and no forecast of whether or where a film grows, even where the methods agree. A rule that we built on such steps called 22 of 50 published cases of selective deposition rightly (44%), where always saying “no selectivity” gets 25.", "The SiOCH slab may not be in its lowest form. "], "doubts": ["This is one patch of 1.5 nm² of one glass, whose sites differ from each other and from other patches'. It has strained small rings, and hollows about 5 Å deep. Its methyls are all on top, where a real low-k film also has them inside, and often pores."], "binding": {"value": {"quantity": "adsorption energy, which is negative where it binds. With its sign turned it's the barrier to desorption, if none lies in the way of adsorption", "eV": {"r²SCAN+rVV10": -0.38, "HSE06-D3(BJ)": -0.39, "optB88-vdW": -0.42, "rev-vdW-DF2": -0.35, "ωB97M-V": -0.36}, "agreement": "The slab's 5 methods with dispersion agree on the sign, and span 0.07 eV, or 18% of r²SCAN+rVV10's value."}, "held_by": "no bond or hydrogen bond, going by distances", "shortest_distances_Å": {"its H to the face's O": 1.85}, "states": {"the surface alone": {"bonded_neighbours_Å": {"Si79": "O70 1.62, O80 1.65, O68 1.66, C90 1.84", "O80": "Si75 1.62, Si79 1.65"}, "bader_charges_e": {"Si79": 3.24, "O80": -1.68}, "gap_eV": {"r²SCAN+rVV10": 5.8, "HSE06-D3(BJ)": 6.88}, "band_edges_from_the_vacuum_eV": {"r²SCAN+rVV10": {"highest_filled": -6.81, "lowest_empty": -1.01}, "HSE06-D3(BJ)": {"highest_filled": -7.73, "lowest_empty": -0.85}}, "dipole_e_Å": 0.18}, "the free molecule": {"bonded_neighbours_Å": {"Cl115": "H116 1.28", "H116": "Cl115 1.28"}, "bader_charges_e": {"Cl115": -0.29, "H116": 0.29}, "homo_lumo_gap_eV": {"r²SCAN+rVV10": 7.77, "HSE06-D3(BJ)": 8.29}}, "the bound molecule": {"bonded_neighbours_Å": {"Si79": "O70 1.62, O68 1.66, O80 1.67, C90 1.84", "O80": "Si75 1.63, Si79 1.67", "Cl115": "H116 1.30", "H116": "Cl115 1.30"}, "bader_charges_e": {"Si79": 3.23, "O80": -1.66, "Cl115": -0.39, "H116": 0.37, "sum over the atoms from the gas": -0.02}, "gap_eV": {"r²SCAN+rVV10": 5.65, "HSE06-D3(BJ)": 6.76}, "dipole_e_Å": -0.04}}, "vibrations": {"method": "r²SCAN+rVV10, harmonic, with imaginary wavenumbers written as negative", "moving_atoms": "HClO", "zero_point_energy_less_the_reactants_eV": 0.05, "wavenumbers_per_cm": [2648, 846, 583, 510, 433, 332, 93, 53, 40]}, "positions_Å": "O68 11.87 -5.92 13.34; O70 9.90 -5.25 14.97; Si75 13.37 -3.57 14.35; Si79 11.48 -5.59 14.92; O80 12.29 -4.21 15.39; C90 12.04 -6.95 16.03; Cl115 10.65 -2.26 17.25; H116 11.30 -3.07 16.46"}, "reactions": [{"sort": "the group's replacement by the co-reactant", "equation": "C₂H₃O₂* + HCl → AcOH + Cl*", "reacting_bonds": {"where_the_path's_search_began": "at a Si atom bonded to four O, for the first molecule that was tried", "bonds_to_form": ["H116–O111", "Cl115–Si71"], "bonds_to_break": ["Cl115–H116", "O110–Si71"]}, "outcome": "One saddle was found on the path.", "doubts": ["Some of these results are doubtful; see the notes after them."], "values": [{"quantity": "barrier, from the bound molecule to the highest saddle", "eV": {"r²SCAN+rVV10": 0.68, "HSE06-D3(BJ)": 0.67, "optB88-vdW": 0.67, "rev-vdW-DF2": 0.64, "ωB97M-V": 0.72}, "agreement": "The slab's 5 methods with dispersion span 0.08 eV, or 12% of r²SCAN+rVV10's value."}, {"quantity": "energy of the highest saddle, from the reactants apart", "eV": {"r²SCAN+rVV10": 0.3, "HSE06-D3(BJ)": 0.29, "optB88-vdW": 0.25, "rev-vdW-DF2": 0.29, "ωB97M-V": 0.36}, "agreement": "The slab's 5 methods with dispersion agree on the sign, and span 0.11 eV, or 37% of r²SCAN+rVV10's value."}, {"quantity": "reaction energy with all the products on the surface, from the reactants apart", "eV": {"r²SCAN+rVV10": -0.29, "HSE06-D3(BJ)": -0.38, "optB88-vdW": -0.42, "rev-vdW-DF2": -0.32, "ωB97M-V": -0.29}, "agreement": "The slab's 5 methods with dispersion agree on the sign, and span 0.13 eV, or 45% of r²SCAN+rVV10's value."}, {"quantity": "reaction energy with the by-product in the gas, from the reactants apart", "eV": {"r²SCAN+rVV10": 0.1, "HSE06-D3(BJ)": 0.01, "optB88-vdW": 0.11, "rev-vdW-DF2": 0.02, "ωB97M-V": 0.13}, "agreement": "The slab's 5 methods with dispersion agree on the sign, and span 0.12 eV, about a value near zero."}, {"quantity": "desorption energy of the by-product, which includes the surface's relaxation afterwards, with no barrier searched for", "eV": {"r²SCAN+rVV10": 0.39, "HSE06-D3(BJ)": 0.39, "optB88-vdW": 0.53, "rev-vdW-DF2": 0.34, "ωB97M-V": 0.42}, "agreement": "The slab's 5 methods with dispersion agree on the sign, and span 0.19 eV, or 49% of r²SCAN+rVV10's value."}], "notes": ["Where two minima follow each other on the path, the saddle between them wasn't located. They can differ in conformation or in bonding."], "states": [{"state": "the path's start", "is": "a minimum", "energy_eV": -0.23, "lengths_Å": {"H116–O111": 1.92, "Cl115–Si71": 4.99, "Cl115–H116": 1.3, "O110–Si71": 1.65}}, {"state": "intermediate 1", "is": "a minimum", "energy_eV": 0.21, "lengths_Å": {"H116–O111": 1.05, "Cl115–Si71": 2.38, "Cl115–H116": 1.79, "O110–Si71": 1.79}}, {"state": "the saddle", "is": "a saddle", "energy_eV": 0.3, "lengths_Å": {"H116–O111": 0.99, "Cl115–Si71": 2.18, "Cl115–H116": 2.03, "O110–Si71": 2.04}, "angles_deg": {"Cl115–H116–O111": 146, "H116–Cl115–Si71": 91, "O110–Si71–Cl115": 83}, "imaginary_wavenumber_per_cm": 62, "bonded_neighbours_Å": {"Si71": "O65 1.64, O66 1.65, O78 1.65, O110 2.04, Cl115 2.18", "O110": "C109 1.24, Si71 2.04", "O111": "H116 0.99, C109 1.30", "Cl115": "Si71 2.18", "H116": "O111 0.99"}, "bader_charges_e": {"Si71": 3.29, "O110": -1.32, "O111": -1.19, "Cl115": -0.76, "H116": 0.62}, "gap_eV": {"r²SCAN+rVV10": 5.28, "HSE06-D3(BJ)": 6.52}, "dipole_e_Å": 0.0}, {"state": "the path's end", "is": "a minimum", "energy_eV": -0.29, "lengths_Å": {"H116–O111": 0.97, "Cl115–Si71": 2.04, "Cl115–H116": 2.41, "O110–Si71": 4.03}, "bonded_neighbours_Å": {"Si71": "O78 1.60, O65 1.61, O66 1.63, Cl115 2.04", "O110": "C109 1.21", "O111": "H116 0.97, C109 1.35", "Cl115": "Si71 2.04", "H116": "O111 0.97"}, "bader_charges_e": {"Si71": 3.3, "O110": -1.24, "O111": -1.16, "Cl115": -0.78, "H116": 0.6}, "gap_eV": {"r²SCAN+rVV10": 5.15, "HSE06-D3(BJ)": 6.28}, "dipole_e_Å": -0.18}, {"state": "the surface after the step", "is": "a minimum", "lengths_Å": {"Cl115–Si71": 2.03}, "bonded_neighbours_Å": {"Si71": "O78 1.60, O65 1.61, O66 1.63, Cl115 2.03", "Cl115": "Si71 2.03"}, "bader_charges_e": {"Si71": 3.3, "Cl115": -0.79}, "gap_eV": {"r²SCAN+rVV10": 6.33, "HSE06-D3(BJ)": 7.37}, "band_edges_from_the_vacuum_eV": {"r²SCAN+rVV10": {"highest_filled": -7.83, "lowest_empty": -1.5}, "HSE06-D3(BJ)": {"highest_filled": -8.66, "lowest_empty": -1.29}}, "dipole_e_Å": -0.22}, {"state": "the leaving gas", "is": "a molecule of C₂H₄O₂", "lengths_Å": {"H116–O111": 0.97}, "bonded_neighbours_Å": {"O110": "C109 1.20", "O111": "H116 0.97, C109 1.36", "H116": "O111 0.97"}, "bader_charges_e": {"O110": -1.23, "O111": -1.15, "H116": 0.59}, "homo_lumo_gap_eV": {"r²SCAN+rVV10": 6.05, "HSE06-D3(BJ)": 7.23}}], "vibrations_at_its_top": {"method": "r²SCAN+rVV10, harmonic, with imaginary wavenumbers written as negative", "moving_atoms": "C2H4ClO3Si", "zero_point_energy_less_the_reactants_eV": 0.15, "wavenumbers_per_cm": [3232, 3169, 3114, 3034, 1652, 1476, 1462, 1435, 1378, 1293, 1058, 1036, 1020, 925, 805, 642, 628, 592, 579, 477, 444, 398, 300, 285, 238, 184, 164, 155, 129, 111, 65, 54, -53]}, "positions_Å": {"the saddle": "O65 10.70 1.77 13.44; O66 10.69 -0.83 13.95; Si71 10.38 0.65 14.60; O78 8.78 1.04 14.70; C108 14.55 1.53 15.73; C109 13.26 0.80 15.75; O110 12.31 1.16 15.03; O111 13.21 -0.21 16.58; H112 15.39 0.84 15.86; H113 14.55 2.21 16.60; H114 14.65 2.11 14.82; Cl115 10.32 0.14 16.72; H116 12.25 -0.48 16.67", "the surface after the step": "O65 10.76 1.81 13.41; O66 10.58 -0.81 13.87; Si71 10.31 0.68 14.47; O78 8.78 1.00 14.84; Cl115 11.45 0.88 16.13"}, "notes_on_the_results": {"doubts": ["Cl115–H116 parted between the path's start and intermediate 1, where no saddle was located, so the saddles given are those of other parts of the step.", "Intermediate 1 lies 0.45 eV above the path's start. No path up to it was converged, so a higher saddle may lie there."]}}], "rates": {"about": "Rates are by transition-state theory, from each named method's energies on r²SCAN+rVV10's structures, with a value for each temperature. The spread is the range of the methods' logarithms. rev-vdW-DF2 and optB88-vdW are close kin, so their agreement shows little. Gases are ideal, with their translation, rigid rotation, symmetry number and spin. Calculated vibrations are r²SCAN+rVV10's harmonic ones, of the whole molecule and of the surface's light atoms that it engages. A small imaginary one counts as real, and any under 50 cm⁻¹ is raised to that. Every site is taken to cover 0.2 nm², to match the calculated one, to ignore its neighbours and to trap each molecule that strikes it while it's empty. Desorption follows from that by detailed balance. “At once” marks a constant over kT/h, about 10¹³ s⁻¹, where this theory fails and no spread is given. A reaction's rate is how fast an unreacted site is converted for good, if that were its only reaction. A layer's group that leaves as a molecule counts as lost only once it's in the gas. The rate includes the wait for a molecule, so it can't exceed the collisions, and methods that all reach that limit may still differ on the barrier. Tunnelling, other conformers and a weakly bound molecule's free gliding are left out, so the spread isn't the whole error. These are single steps on an ideal face, and not rates of growth.", "celsius": [150, 250, 350, 450], "gas_pressure_Pa": 10, "log10_collisions_with_a_site_per_second": [4.6, 4.6, 4.5, 4.5], "the_whole_molecule": {"vibrations": "calculated", "entropy_of_adsorption_J_per_mol_K_at_250_C_and_1_bar": -120, "desorption": {"log10_prefactor_per_second_at_250_C": 14.7, "arrhenius_activation_energy_eV_at_250_C": {"r²SCAN+rVV10": 0.3, "rev-vdW-DF2": 0.27, "optB88-vdW": 0.34, "HSE06-D3(BJ)": 0.31, "ωB97M-V": 0.28}, "log10_rate_constant_per_second": {"r²SCAN+rVV10": [11.1, 11.8, 12.2, 12.5], "rev-vdW-DF2": [11.4, 12.0, 12.4, 12.7], "optB88-vdW": [10.6, 11.4, 11.9, 12.3], "HSE06-D3(BJ)": [11.0, 11.7, 12.2, 12.5], "ωB97M-V": [11.3, 12.0, 12.4, 12.7], "spread": [0.8, 0.6, 0.5, 0.4]}}, "log10_share_of_sites_taken_if_it_did_not_react": {"r²SCAN+rVV10": [-6.4, -7.2, -7.7, -8.0], "rev-vdW-DF2": [-6.8, -7.5, -7.9, -8.2], "optB88-vdW": [-6.0, -6.8, -7.4, -7.8], "HSE06-D3(BJ)": [-6.4, -7.1, -7.6, -8.0], "ωB97M-V": [-6.7, -7.4, -7.9, -8.2], "spread": [0.8, 0.7, 0.5, 0.4]}}, "reactions": [{"equation": "C₂H₃O₂* + HCl → AcOH + Cl*", "vibrations": "calculated", "over_its_transition_state_from_the_bound_molecule": {"log10_prefactor_per_second_at_250_C": 10.6, "arrhenius_activation_energy_eV_at_250_C": {"r²SCAN+rVV10": 0.75, "rev-vdW-DF2": 0.71, "optB88-vdW": 0.74, "HSE06-D3(BJ)": 0.74, "ωB97M-V": 0.79}, "log10_rate_constant_per_second": {"r²SCAN+rVV10": [1.6, 3.3, 4.5, 5.3], "rev-vdW-DF2": [2.1, 3.7, 4.8, 5.6], "optB88-vdW": [1.7, 3.4, 4.6, 5.4], "HSE06-D3(BJ)": [1.7, 3.4, 4.5, 5.4], "ωB97M-V": [1.1, 2.9, 4.2, 5.0], "spread": [1.0, 0.8, 0.6, 0.6]}}, "log10_reverse_rate_constant_per_second": {"r²SCAN+rVV10": [4.0, 5.3, 6.2, 6.8], "rev-vdW-DF2": [3.9, 5.2, 6.1, 6.8], "optB88-vdW": [3.1, 4.6, 5.6, 6.3], "HSE06-D3(BJ)": [3.2, 4.6, 5.6, 6.3], "ωB97M-V": [3.3, 4.7, 5.7, 6.4], "spread": [0.9, 0.7, 0.6, 0.5]}, "desorption_of_its_by_product": {"log10_rate_constant_per_second": {"r²SCAN+rVV10": [12.8, "at once", "at once", "at once"], "rev-vdW-DF2": ["at once", "at once", "at once", "at once"], "optB88-vdW": [11.2, 12.1, 12.8, "at once"], "HSE06-D3(BJ)": [12.8, "at once", "at once", "at once"], "ωB97M-V": [12.4, "at once", "at once", "at once"]}}, "log10_chance_that_a_colliding_molecule_reacts_before_it_leaves": {"r²SCAN+rVV10": [-9.5, -8.5, -7.8, -7.2], "rev-vdW-DF2": [-9.3, -8.3, -7.7, -7.1], "optB88-vdW": [-8.9, -8.0, -7.4, -6.9], "HSE06-D3(BJ)": [-9.3, -8.3, -7.6, -7.1], "ωB97M-V": [-10.2, -9.1, -8.3, -7.7], "spread": [1.3, 1.1, 0.9, 0.8]}, "log10_rate_per_site_per_second": {"r²SCAN+rVV10": [-4.9, -3.9, -3.2, -2.7], "rev-vdW-DF2": [-4.7, -3.8, -3.1, -2.6], "optB88-vdW": [-4.3, -3.4, -2.8, -2.4], "HSE06-D3(BJ)": [-4.7, -3.7, -3.1, -2.6], "ωB97M-V": [-5.6, -4.5, -3.7, -3.1], "spread": [1.3, 1.1, 0.9, 0.7]}}]}, "run_times": ["r²SCAN+rVV10 relaxation, with the learned potential PET-MAD choosing the steps, 5 runs (108 to 116 atoms): 79 to 231 s each on 16 vCPUs (AMD EPYC, Intel Xeon).", "r²SCAN+rVV10 single point, with a search for lower electronic states, 9 runs (108 to 116 atoms): 79 to 227 s each on 16 vCPUs (AMD EPYC, Intel Xeon).", "r²SCAN+rVV10 relaxation of a molecule in the DFT code, with the learned potential PET-MAD choosing the steps, 2 runs (2 to 8 atoms): 15 to 49 s each on 8 vCPUs (AMD EPYC, Intel Xeon).", "r²SCAN+rVV10 single point of a molecule in the DFT code, with a search for lower electronic states, 2 runs (2 to 8 atoms): 16 to 55 s each on 8 vCPUs (AMD EPYC, Intel Xeon).", "search for the step's paths with the learned potential PET-MAD and D3(BJ) (116 atoms): 3,111 s on 32 vCPUs (Intel Xeon).", "r²SCAN+rVV10 search for saddles and their ends in the DFT code, with the learned potential PET-MAD choosing the steps (116 atoms): 1,075 s on 16 vCPUs (Intel Xeon).", "anneals by molecular dynamics, and relaxations with a learned potential, and not DFT (108 atoms): 22 s on one shared H100.", "rev-vdW-DF2 single point of a molecule in the DFT code, with a search for lower electronic states, 2 runs (2 to 8 atoms): 15 to 54 s each on 8 vCPUs (AMD EPYC, Intel Xeon).", "optB88-vdW single point of a molecule in the DFT code, with a search for lower electronic states, 2 runs (2 to 8 atoms): 11 to 52 s each on 8 vCPUs (AMD EPYC, Intel Xeon).", "HSE06-D3(BJ) single point of a molecule in the DFT code, with a search for lower electronic states, 2 runs (2 to 8 atoms): 14 to 55 s each on 8 vCPUs (AMD EPYC, Intel Xeon).", "ωB97M-V single point of a molecule in the DFT code, with a search for lower electronic states, 2 runs (2 to 8 atoms): 35 to 58 s each on 8 vCPUs (AMD EPYC).", "rev-vdW-DF2 single point, with a search for lower electronic states (114 atoms): 50 s on 16 vCPUs (AMD EPYC).", "optB88-vdW single point, with a search for lower electronic states (114 atoms): 42 s on 16 vCPUs (AMD EPYC).", "HSE06-D3(BJ) single point, with a search for lower electronic states (114 atoms): 13 s on one H200.", "ωB97M-V single point, with a search for lower electronic states (114 atoms): 29 s on one H200.", "rev-vdW-DF2 single points on 4 structures in the DFT code, with a search for lower electronic states (116 atoms): 124 s on 16 vCPUs (AMD EPYC).", "optB88-vdW single points on 4 structures in the DFT code, with a search for lower electronic states (116 atoms): 495 s on 16 vCPUs (Intel Xeon).", "HSE06-D3(BJ) single points on 4 structures in the DFT code, with a search for lower electronic states (116 atoms): 712 s on 16 vCPUs (AMD EPYC).", "ωB97M-V single points on 4 structures in the DFT code, with a search for lower electronic states (116 atoms): 5,963 s on 16 vCPUs (Intel Xeon).", "r²SCAN+rVV10 force constants by finite differences in the DFT code, 7 runs (108 to 116 atoms): 177 to 1,382 s each on 16 vCPUs (AMD EPYC, Intel Xeon).", "r²SCAN+rVV10 force constants by finite differences in the DFT code, 2 runs (2 to 8 atoms): 39 to 172 s each on 8 vCPUs (AMD EPYC)."]}